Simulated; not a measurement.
{"formula": "BaPb3Ti4O12", "space_group": "Pmm2", "property": "electric field gradients and quadrupole couplings", "method": {"name": "r²SCAN", "program": "dft", "known_error": "In our tests on 74 crystals, 83 quadrupole couplings of various elements lay typically 10% from the measured ones, and within 25% four times in five, though small ones can be far off."}, "notes": ["The gradients are for atoms at rest. Vzz is the tensor's principal value of largest size. A coupling is the size of eQVzz/h, for the isotope's tabulated quadrupole moment Q (Stone, IAEA, INDC(NDS)-0833, 2021). A site's number counts its element's sites in the structure's order.", "Spin–orbit coupling is left out, which can move the gradients at and beside Pb. In our tests it moved some heavy elements' by next to nothing, and Bi's in Bi₂Se₃ by over half.", "We haven't compared a gradient at Pb1 and Pb2 with measurement, so the known error doesn't cover it.", "The remaining notes are on the crystal's structure and ground state.", "The gap in r²SCAN is typically 20 to 30% too narrow, by our tests."], "values": {"sites": {"Ba": {"Vzz_1e21_V_per_m2": -2.27, "asymmetry": 0.28, "isotope": "137Ba", "quadrupole_coupling_size_MHz": 13.0, "highest_NQR_line_MHz": 6.57}, "Pb1": {"Vzz_1e21_V_per_m2": -7.62, "asymmetry": 0.07}, "Pb2": {"Vzz_1e21_V_per_m2": -8.07, "asymmetry": 0.27}, "Ti1": {"Vzz_1e21_V_per_m2": 3.28, "asymmetry": 0.2, "Vzz_axis": "towards a neighbouring O", "isotope": "49Ti", "quadrupole_coupling_size_MHz": 19.6, "highest_NQR_line_MHz": 4.18}, "Ti2": {"Vzz_1e21_V_per_m2": 2.12, "asymmetry": 0.39, "Vzz_axis": "along c (towards a neighbouring O)", "isotope": "49Ti", "quadrupole_coupling_size_MHz": 12.6, "highest_NQR_line_MHz": 2.67}, "O1": {"Vzz_1e21_V_per_m2": 2.94, "asymmetry": 0.41, "isotope": "17O", "quadrupole_coupling_size_MHz": 1.82, "highest_NQR_line_MHz": 0.529}, "O2": {"Vzz_1e21_V_per_m2": 1.63, "asymmetry": 0.34, "isotope": "17O", "quadrupole_coupling_size_MHz": 1.01, "highest_NQR_line_MHz": 0.296}, "O3": {"Vzz_1e21_V_per_m2": -2.59, "asymmetry": 0.69, "isotope": "17O", "quadrupole_coupling_size_MHz": 1.6, "highest_NQR_line_MHz": 0.447}, "O4": {"Vzz_1e21_V_per_m2": 1.65, "asymmetry": 0.17, "isotope": "17O", "quadrupole_coupling_size_MHz": 1.02, "highest_NQR_line_MHz": 0.304}, "O5": {"Vzz_1e21_V_per_m2": 0.59, "asymmetry": 0.14, "isotope": "17O", "quadrupole_coupling_size_MHz": 0.363, "highest_NQR_line_MHz": 0.109}, "O6": {"Vzz_1e21_V_per_m2": 1.58, "asymmetry": 0.17, "isotope": "17O", "quadrupole_coupling_size_MHz": 0.979, "highest_NQR_line_MHz": 0.292}, "O7": {"Vzz_1e21_V_per_m2": -0.62, "asymmetry": 0.38, "isotope": "17O", "quadrupole_coupling_size_MHz": 0.381, "highest_NQR_line_MHz": 0.111}}}, "structure": {"cell": {"a": 3.892, "b": 15.553, "c": 4.315}, "sites": [["Ba", "1a", 0, 0, 0.0031], ["Pb", "1b", 0, 0.5, 0.0737], ["Pb", "2g", 0, 0.252, 0.0759], ["Ti", "2h", 0.5, 0.1264, 0.5241], ["Ti", "2h", 0.5, 0.3756, 0.5282], ["O", "1c", 0.5, 0, 0.4686], ["O", "1d", 0.5, 0.5, 0.4341], ["O", "2g", 0, 0.1274, 0.4477], ["O", "2g", 0, 0.3759, 0.4362], ["O", "2h", 0.5, 0.126, 0.9339], ["O", "2h", 0.5, 0.2516, 0.433], ["O", "2h", 0.5, 0.3756, 0.9336]], "relaxed_in": "r²SCAN", "starting_structure": "a guess, made by putting other elements into another crystal's structure, and relaxing or resizing it with learned potentials"}, "ground_state": {"method": "r²SCAN", "program": "dft", "energy_above_hull_meV_per_atom": 4, "magnetic_order": "none"}, "run_times": {"this_property": ["r²SCAN single point with electric field gradients (20 atoms, 160 k-points): 58 s on 4 vCPUs (Intel Xeon)."]}}